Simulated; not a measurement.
{"fragment": "TiCl4", "formula": "TiCl4", "covered_by": "CH3*, 12 in the cell, or 8.8 a nm²", "face": "C54-TiSi₂(111)", "about": "Part of a network of reactions for the thermal atomic layer deposition of TiSi2 on itself. The slab was cut from the crystal at rev-vdW-DF2's lattice (a = 4.805, b = 8.267, c = 8.541 Å), and is 6.9 Å thick, with its lowest 42% of atoms held and Si outermost. In rev-vdW-DF2 it had the lowest surface energy of 26 endings of 9 low-index faces that aren't polar, each in its smallest cell, at chemical potentials midway between those of the film's equilibria with its two neighbouring solids. In rev-vdW-DF2's tests of this slab with Cl, CO and an adatom, a finer k-mesh than the energies' moved an energy of adsorption by up to 0.01 eV (1.1%), a wider cell (where the site was the same) by 0.006 eV (0.5%), and more held layers by 0.04 eV (3.5%), where the percentages are of those energies' mean size. The film is taken to be this form of the crystal, though it may grow in another, or be amorphous.", "method": "Plane-wave PAW DFT in our DFT code. rev-vdW-DF2 made the structures and vibrations, from starts that learned potentials proposed, and r²SCAN+rVV10, optB88-vdW and RPBE are single points on those structures. optB88-vdW is close kin to rev-vdW-DF2, so their agreement shows little. RPBE has no dispersion, so it binds large fragments too weakly, to the slab and to each other. A star marks what is adsorbed. Energies are electronic, with no zero-point energy unless they say so. PET-MAD ran with D3 dispersion. The slab is Ti24Si48, with its lowest 30 atoms held, in a cell of 1.36 nm² by 27.5 Å, with a dipole correction. Its k-mesh is 2×2 shifted for structures and 3×3 for energies, which are extrapolated from a Gaussian smearing of 0.2 eV. Each energy had a search for lower electronic states. rev-vdW-DF2's also tested for a magnet, and the other methods have spin only where it found one. In a bond or a structure the slab's atoms are marked (s) and the layer's (l), and z is from the slab's highest atom under the layer alone. Atoms count as bonded within 1.22 times the sum of their covalent radii plus 0.1 Å, and hollows of different stacking aren't told apart. Wavenumbers are with the slab held still, so by the reduced mass the stretch of a bond to one of its atoms is too low, by up to about half where that atom is much the lighter. The layer is held still too, so the stretch of a heavy atom's bond to one of its light atoms can be several times too low. The layer's copies are spectators, and whatever the equation names is added to them. Every structure has that same count, which stay whole on the slab but are arranged anew, and its energy is taken against the layer alone, as its own search arranged it, which needn't be the lowest way. What is added can squeeze the spectators into the rest of a small cell, which can cost more than on a wide face at this coverage. Only a metal atom that is added, bare or in a complex, may bond to spectators, and not if one of its ligands is their like. Any other bond to one counts as another species, and so as another step. Whether such a layer would form, or last at a process's temperature, isn't tested here.", "the_layer_alone_in_rev-vdW-DF2": {"copies_by_their_bonds": {"C to 1 Si": 8, "C to 1 Si and 1 Ti; H to 1 Ti": 4}, "it_rebuilds_the_face": "It moves atoms of the slab by up to about 1.4 Å."}, "known_errors": ["Against 9 binding energies of H, O and small molecules on Ru, Rh and Ir, derived from measurements, the mean absolute error was 0.33 eV (29% of the mean size) in rev-vdW-DF2, 0.49 (43%) in r²SCAN+rVV10, 0.33 (29%) in optB88-vdW and 0.29 (25%) in RPBE. In rev-vdW-DF2, all of them were too strong. RPBE's error is mostly that of NH₃ and two alkanes, which it binds too weakly or not at all. In rev-vdW-DF2, 7 differences between them of over 0.2 eV (0.61 on average) were 25% off, and 100% had the right sign. So rev-vdW-DF2 missed our pass mark (0.2 eV and 25%, with differences under 50% off and 85% right in sign). Trends between faces are barely tested. No measured case had a halogen, a precursor or a large ligand, or was on Mo or a compound.", "In all 26 whole reactions that were checked against tabulated enthalpies (of metal halides, carbonyls and RuO₄), all four methods put the way from the gaseous precursor to the film too far uphill, by a mean 1.6 to 1.9 eV a molecule (47% to 57% of the mean size). Their spread doesn't show this error, and how it's shared among the steps is unknown.", "That check is of clean faces. Among spectators only two values were checked, water's binding among O on Ru and CO's barrier to burning among O on Rh (with 0.44 of a layer, against the measured 0.5), and the mean absolute error was 0.18 eV (20% of the mean size) in rev-vdW-DF2, 0.33 (37%) in r²SCAN+rVV10, 0.18 (21%) in optB88-vdW and 0.27 (30%) in RPBE. These are too few for a pass.", "A lower arrangement may exist. A fragment that is no step's reactant has seldom had such a start.", "Of 161 random states and tops on covered faces, a search twice as long from another seed found one lower by over 0.1 eV for 29 (18%), by 1.12 eV at most, and only a higher one for 25. It found one for 1 of the 2 that had none.", "In 14 random cases with no spin in the narrower cells, VASP's r²SCAN+rVV10 gave the saddles' heights over their two ends within 0.008 eV of this program's on average (1.0% of their mean size), and 0.04 eV at worst."], "search": "The learned potential PET-MAD relaxed 112 starts, and then 144 changes to the lowest. The starts brought the free molecule down onto the layer or into a hole in it, or took its poses from the clean face, so a lower form may lie behind a barrier. Some were set aside, as one of the slab's atoms left its site (26 starts); two spectators came within bonding distance (25 starts). Another learned potential relaxed the lowest again. DFT relaxed 5 of the proposed structures.", "reaction": "TiCl4(g) → TiCl4*", "its_energy_eV": {"covered": {"rev-vdW-DF2": -0.52, "r²SCAN+rVV10": -0.58, "optB88-vdW": -0.68, "RPBE": 0.06, "range": "0.74 eV, 161% of their mean size (0.16 eV without RPBE)", "signs": "differ, but only by RPBE's"}, "clean": {"rev-vdW-DF2": -0.77, "r²SCAN+rVV10": -0.77, "optB88-vdW": -0.79, "RPBE": 0.67}}, "rise_from_the_clean_face_eV": {"rev-vdW-DF2": 0.25, "r²SCAN+rVV10": 0.19, "optB88-vdW": 0.11, "RPBE": -0.62, "range": "0.87 eV, 297% of their mean size (0.14 eV without RPBE)", "signs": "differ, but only by RPBE's"}, "entrance": {"about": "A rough estimate of what it costs to get through the layer. PET-MAD pressed the molecule through the layer onto the slab and lifted it off in several ways, and DFT relaxed only the highest point of the lowest one or two, with the height of its centre held and springs that keep its bonds from stretching far, which can raise it. A point whose layer then moved by over 0.8 Å is passed over, so the easiest way in may be lower. It lay 2.8 Å from the slab. That is no saddle, it includes any rearranging of the layer, and the factor has no entropy. In rev-vdW-DF2 it takes 1.0 eV/Å to hold it there, so it's on a steep slope, and the top lies elsewhere.", "above_the_free_molecule_eV": {"rev-vdW-DF2": 0.75, "r²SCAN+rVV10": 0.49, "optB88-vdW": 0.86, "RPBE": 3.02, "range": "2.53 eV, 198% of their mean size (0.37 eV without RPBE)", "signs": "agree"}, "°C": [200, 300, 400], "log10_Boltzmann_factor": {"rev-vdW-DF2": [-8.0, -6.6, -5.6], "r²SCAN+rVV10": [-5.2, -4.3, -3.6], "optB88-vdW": [-9.2, -7.6, -6.4], "RPBE": [-32.2, -26.6, -22.6], "range": [27.0, 22.3, 19.0], "range_without_RPBE": [4.0, 3.3, 2.8]}}, "in_rev-vdW-DF2": {"bonded": "it lies clear of the slab", "bonded_on_the_clean_face": "Ti to 2 Si and 1 Ti; Cl to 1 Ti (×2)", "bonds_to_the_slab_Å": "none, and the nearest contact is 4.49 Å", "own_bonds_Å": {"Ti1–Cl2": 2.22, "Ti1–Cl3": 2.21, "Ti1–Cl4": 2.19, "Ti1–Cl5": 2.2}, "bader_charge_e": -0.28, "bader_charges_e": {"Ti1": 1.87, "Cl2": -0.55, "Cl3": -0.55, "Cl4": -0.52, "Cl5": -0.53}, "work_function_eV": {"the_layer_alone": 3.79, "with_it": 4.68}, "moment_of_the_cell_μB": 0.29, "wavenumbers_cm-1": "15 21 29 34 38 39 100 102 122 123 124 330 448 457 474", "to_the_nearest_spectators_Å": ["Cl3–H(l) 2.88", "Cl2–H(l) 2.92", "Cl2–H(l) 3.00"], "structure_Å": "Ti1 0.00 0.00 4.72; Cl2 -0.69 -1.97 3.98; Cl3 -0.88 1.59 3.45; Cl4 -0.63 0.28 6.80; Cl5 2.20 0.11 4.56; H(l) 1.20 1.95 1.49; H(l) -0.89 -1.46 1.10; H(l) 1.33 -2.02 1.77"}, "notes": ["TiCl4* is bound differently on the clean face (Ti to 2 Si and 1 Ti; Cl to 1 Ti (×2)), so the two faces' values are of unlike states."], "doubts": ["Some of these results are doubtful; see the notes after them."], "notes_on_the_results": {"doubts": ["TiCl4*, with the layer, moves an atom of the slab by about 1.43 Å, so it doesn't simply lie on the face as that was cut.", "In rev-vdW-DF2 1 of 5 starts of TiCl4* didn't stay as they were. The lowest of those moved an atom of the surface by 2.1 Å, 2.08 eV above the given state."]}, "run_times": ["a search for a fragment's layers with the learned potential PET-MAD (168 atoms): 6,295 s on 16 vCPUs (AMD EPYC).", "anneals by molecular dynamics, and relaxations with a learned potential, and not DFT (120 atoms): 109 s on one shared H100.", "relaxations with a learned potential, and not DFT, 2 runs (120 to 125 atoms): 1 to 2 s each on one shared H100.", "rev-vdW-DF2 relaxation of a slab in our DFT code, 9 runs (120 to 125 atoms): 94 to 945 s each on 16 vCPUs (AMD EPYC, Intel Xeon).", "rev-vdW-DF2 single point on a slab in our DFT code, with a search for lower electronic states, 6 runs (120 to 125 atoms): 26 to 712 s each on 16 vCPUs (AMD EPYC, Intel Xeon).", "a search for a fragment's poses with the learned potential PET-MAD (77 atoms): 620 s on 16 vCPUs (AMD EPYC).", "a search for a fragment's poses among spectators with the learned potential PET-MAD (125 atoms): 2,237 s on 16 vCPUs (AMD EPYC).", "r²SCAN+rVV10 single point on a slab in our DFT code, with a search for lower electronic states, 3 runs (120 to 125 atoms): 132 to 220 s each on 16 vCPUs (AMD EPYC, Intel Xeon).", "optB88-vdW single point on a slab in our DFT code, with a search for lower electronic states, 3 runs (120 to 125 atoms): 38 to 55 s each on 16 vCPUs (AMD EPYC).", "RPBE single point on a slab in our DFT code, with a search for lower electronic states, 3 runs (120 to 125 atoms): 47 to 79 s each on 16 vCPUs (AMD EPYC, Intel Xeon).", "rev-vdW-DF2 single point on a slab in our DFT code, with a search for lower electronic states (125 atoms): 268 s on 32 vCPUs (Intel Xeon).", "rev-vdW-DF2 force constants of an adsorbate by finite differences in our DFT code (125 atoms): 1,462 s on 16 vCPUs (Intel Xeon).", "r²SCAN+rVV10 single point on a slab in our DFT code, with a search for lower electronic states (125 atoms): 515 s on 32 vCPUs (Intel Xeon).", "optB88-vdW single point on a slab in our DFT code, with a search for lower electronic states (125 atoms): 289 s on 32 vCPUs (AMD EPYC).", "RPBE single point on a slab in our DFT code, with a search for lower electronic states (125 atoms): 134 s on 32 vCPUs (AMD EPYC).", "rev-vdW-DF2 relaxation with a molecule's height held in our DFT code, with the learned potential PET-MAD choosing the steps, 2 runs (125 atoms): 122 to 266 s each on 16 vCPUs (AMD EPYC, Intel Xeon)."]}